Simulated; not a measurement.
{"formula": "KNaPaCl6", "space_group": "P-31c", "property": "relaxed structure and formation energy", "method": {"name": "r²SCAN+rVV10", "program": "dft", "known_error": "On compounds of Pa to Cm in our tests, with or without rVV10, it missed over 50 measured formation enthalpies by 0.07 to 0.08 eV per atom and 147 volumes by 2.2% on average. Its competing phases and elements may have used any of our builds. Put on one zero, their energies agreed within 0.13 meV per atom in nine of ten, but about one magnetic run in fifty ended in another state."}, "notes": ["A learned potential took the relaxation's first steps, and DFT finished it. No distortion of lower symmetry was looked for, except any that an order of spins or orbitals brings, so the crystal may be unstable against one.", "The values with spin–orbit coupling rest on a further run, with no atom moved and the spins started along c. All the others leave it out. With Pa to Cm we haven't tested the coupling's effect on the formation energy against measurement, and it can differ much between functionals and between programs.", "The hull is built from a list of measured and predicted phases of these elements, in the same method. Most of those were relaxed by a learned potential and then loosely by DFT, which in a few left the potential's cell as it was.", "In our tests the cohesive energies of Th to Cm missed by up to 1 eV per atom.", "The formation energy is relative to bcc K, bcc Na, tetragonal Pa and Cl₂ molecules.", "Our list of phases has no other structure of this formula, so none was compared.", "Few compounds of Pa have been made, so a missing competing phase is likelier than usual.", "A partly filled 5f shell has several states in r²SCAN, and a calculation can end in one that is up to 0.1 eV per atom above the lowest, with another gap and another ranking of the magnetic orders.", "The moments on protactinium are the spins alone, without the orbital moment, which opposes the spin and is usually as large or larger. The real moments on protactinium, and their order, may be quite different, or they may vanish.", "Protactinium has no stable isotope, so this crystal is radioactive.", "With spin–orbit coupling a gap in r²SCAN+rVV10 is usually too narrow, so it needn't be nearer the real one than the gap without.", "r²SCAN+rVV10 can choose the wrong magnetic order, or give one to a crystal that really has none."], "caution": "Some of these results are doubtful; see the notes after them.", "values": {"formation_energy_eV_per_atom": -2.281, "energy_above_hull_meV_per_atom": 6, "cohesive_energy_eV_per_atom": 4.15, "band_gap_eV": 1.37, "gap_is_direct": true, "least_direct_gap_eV": 1.37, "density_g_per_cm3": 3.01, "volume_Å3_per_atom": 30.99, "magnetic_order": "ferromagnetic", "kind_of_order_is_decided_in_this_method": false, "net_moment_μB_per_formula_unit": 1.0, "formation_energy_with_spin_orbit_eV_per_atom": -2.279, "band_gap_with_spin_orbit_eV": 1.09, "dimensions_of_bonding": 3, "is_polar": false, "nearest_neighbours_Å": {"Pa–Cl": 2.65, "Na–Cl": 2.78, "K–Cl": 3.09}, "neighbours": {"K": "6 Cl at 3.09 Å [KCl₆ octahedron]", "Na": "6 Cl at 2.78 Å [NaCl₆ octahedron, angles 80 to 94°]", "Pa": "6 Cl at 2.65 Å [PaCl₆ octahedron, angles 85 to 94°]", "Cl": "1 Pa at 2.65 Å, 1 Na at 2.78 Å and 1 K at 3.09 Å"}, "lowest_mixture_of_other_formulas": [{"formula": "K2PaCl6", "space_group": "P2_1/c", "share_of_atoms": 0.5, "formation_energy_eV_per_atom": -2.341, "structure_is_from": "Alexandria"}, {"formula": "Na2PaCl6", "space_group": "P4_2/mnm", "share_of_atoms": 0.5, "formation_energy_eV_per_atom": -2.232, "structure_is_from": "OQMD"}], "energy_above_that_mixture_meV_per_atom": 6}, "structure": {"cell": {"a": 7.067, "c": 12.899}, "sites": [["K", "2b", 0, 0, 0], ["Na", "2c", "1/3", "2/3", 0.25], ["Pa", "2d", "2/3", "1/3", 0.25], ["Cl", "12i", 0.0134, 0.3703, 0.6329]], "relaxed_in": "r²SCAN+rVV10", "before_relaxation": {"source": "a calculated one from the Alexandria database", "space_group": "P-31c", "cell": {"a": 7.199, "c": 13.656}, "sites": [["K", "2b", 0, 0, 0], ["Na", "2c", "1/3", "2/3", 0.25], ["Pa", "2d", "2/3", "1/3", 0.25], ["Cl", "12i", 0.0204, 0.3725, 0.639]]}}, "notes_on_the_results": {"notes": ["Through its 6 Cl, Na shares edges with 3 Pa. Through its 6 Cl, Pa shares edges with 3 Na. That count leaves out K.", "The magnetic order is undecided, since the lowest states are too close to rank with confidence. The spins lie 7.1 Å or more apart and hardly couple, so they would be paramagnetic at all but the lowest temperatures.", "The band gap is direct, at M. Both edges of the gap belong to the majority spin. The valence bands are as high at Γ, to within 0.01 eV. r²SCAN puts the filled 5f levels of protactinium too high and the empty ones too low, so the real gap may be much wider than r²SCAN's, as it was by 1.5 to 2 eV in our tests of three dioxides."]}, "run_times": {"relaxation_and_ground_state": ["The learned potential PET-MAD, first guess at the structure, which DFT may not use (18 atoms): 16 s on 4 vCPUs (AMD EPYC).", "r²SCAN+rVV10 single point, 7 runs (spin-polarised): from 6 s (18 atoms, 32 k-points) to 42 s (36 atoms, 16 k-points, light settings) on 16 vCPUs, summing to 2.3 min.", "r²SCAN+rVV10 single point, 5 runs (18 atoms, light settings): from 15 s (12 k-points) to 31 s (32 k-points, spin-polarised) on 4 vCPUs (Intel Xeon), summing to 2.1 min.", "r²SCAN+rVV10 relaxation (18 atoms, 32 k-points, spin-polarised, 6 steps): 10 s on 16 vCPUs (AMD EPYC).", "r²SCAN+rVV10 single point with band energies, 3 runs (18 atoms, spin-polarised): from 12 s (12 k-points, bands at 12 k-points) to 34 s (75 k-points, bands at 33 k-points) on 16 vCPUs, summing to 79 s.", "r²SCAN+rVV10+SOC single point with band energies, 2 runs (18 atoms, 12 k-points): 60 s (with a search for the band edges over many further k-points) and 67 s (bands at 12 k-points) on 16 vCPUs (Intel Xeon).", "Together these used 1.7 vCPU-hours."]}}